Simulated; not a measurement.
{"subject": "Segregation of Cl in place of Mo to the (103)[010] symmetric tilt boundary of MoSi2 (C11b)", "series": ["Guests in place of Mo at the (103)[010] symmetric tilt boundary of MoSi2 (C11b), in which the guest changes", "Cl in place of Mo at the grain boundaries of MoSi2 (C11b), in which the boundary changes"], "method": "Plane-wave PAW r²SCAN, at a cutoff of 450 eV, with no spin–orbit coupling, zero-point energy or entropy. The periodic cell has 180 sites and one guest for every 0.99 nm² of the boundary, 10.1 Å from its images. Its size is fixed, and its second boundary, whose atoms are held, is 12.1 Å away. The learned potential PET-MAD proposed forms at the boundary from 24 starts. r²SCAN relaxed 5 of those forms, mostly the likeliest to be lowest. The perfect crystal, in a cell of 81 sites, was searched likewise. Throughout, the perfect crystal included, the guest replaces one Mo atom. It may prefer another sort of site, which isn't compared here. A guest beside a vacancy wasn't tried, and a large one may lie lower there. Relaxations ran to 0.015 eV/Å, looser than the program's default, on 4 k-points with a Gaussian smearing of 0.25 eV. Each energy is a single point on 24 k-points, at a smearing of 0.15 eV, with a search for lower electronic states, extrapolated to no smearing. In those the program solves a few k-points and interpolates to the rest, which isn't its default, and the search's trials take a coarser mesh. The other cells' meshes are about as dense. The other methods are such single points on r²SCAN's lowest structures, scaled to their own volume of MoSi2: PBEsol (390 eV, lengths × 0.9978) and RPBE (390 eV, lengths × 1.0101). Neighbours are an element's atoms up to 1.25 times as far as its nearest. A segregation energy is a form's energy less that of the guest's lowest form in the perfect crystal, so a negative one means that the boundary binds it. The perfect crystal's lowest form was also relaxed in r²SCAN in a cell of 432 sites. That changes its lowest energy by -0.06 eV in r²SCAN, -0.04 eV in PBEsol and -0.05 eV in RPBE, and the segregation energies count from there. Whether the guest would dissolve or precipitate isn't tested.", "known_errors": "In our tests on 6 cases in conducting compounds, twice the area moved the lowest segregation energy by 0.03 eV on average (3% of the mean size, and at most 0.05 eV), and the change in the work of separation by 0.02 eV on average (2% of the mean size, and at most 0.03 eV). Harder searches on other potentials found a form over 0.05 eV lower, in the bulk or at the boundary, in 1 of 20 random cases, and on the faces in 1 of 20. The wider cells were of NiAl, RuAl and TiN, the searches were in those, ZrN and TaN, and neither had a silicide or an antisite. In MoSi2 and WSi2 a defect's energy can converge slowly with the cell's size. So a weak binding's sign may differ at a lower coverage. ", "lab_check": "Too few measurements could be compared to pass or fail our segregation energies in conducting compounds. Against the only one, a loosely measured free energy in NiAl, r²SCAN bound the guest too strongly, by 438% of the measured size.", "clean_boundary": {"method": "r²SCAN", "crystal": "C11b", "disorientation_deg": 78.4, "energy_J_m2": 0.788, "excess_volume_A": -0.0, "work_of_separation_J_m2": 4.03, "roomiest_hole_radius_A": 1.75, "roomiest_hole_radius_in_the_bulk_A": 1.73, "repeat_in_coincidence_cells": 1, "found_by": "A search of 3,470 trials on interatomic potentials, ranked by the learned PET-MAD, varied the grains' slide, the boundary's number of atoms and its repeat, at the crystal's composition. r²SCAN relaxed the lowest candidates, and this is the lowest of those that ended soundly, or the simplest that ties with it."}, "in_the_perfect_crystal": [{"form": "in place of Mo", "r²SCAN": {"site_without_the_guest": {"neighbours": "10 Si at a mean 2.60 Å and 4 Mo at a mean 3.20 Å", "Voronoi_volume_A3": 13.3}, "guest_off_that_site_A": 0.9, "guest_to_neighbours_A": {"Si": [2.08, 2.46, 2.46, 2.46, 2.46]}, "guest_Voronoi_volume_A3": 14.3, "largest_move_of_the_host_A": 0.36, "guest_Bader_charge_e": -1.06}}], "at_the_boundary": [{"form": "in place of Mo, 1.5 Å from the plane (the roomiest site)", "such_places_per_nm2": 10.09, "r²SCAN": {"site_without_the_guest": {"neighbours": "10 Si at a mean 2.62 Å and 4 Mo at a mean 3.20 Å", "Voronoi_volume_A3": 13.4}, "guest_off_that_site_A": 0.89, "guest_to_neighbours_A": {"Si": [2.16, 2.33, 2.33, 2.58, 2.59]}, "guest_Voronoi_volume_A3": 14.4, "largest_move_of_the_host_A": 0.39, "guest_Bader_charge_e": -1.09, "segregation_energy_eV": -0.9}}, {"form": "in place of Mo, 0.3 Å from the plane (the tightest site)", "such_places_per_nm2": 5.04, "r²SCAN": {"site_without_the_guest": {"neighbours": "10 Si at a mean 2.60 Å and 4 Mo at a mean 3.20 Å", "Voronoi_volume_A3": 13.1}, "guest_off_that_site_A": 0.96, "guest_to_neighbours_A": {"Si": [2.23, 2.25, 2.26, 2.61]}, "guest_Voronoi_volume_A3": 14.4, "largest_move_of_the_host_A": 0.33, "guest_Bader_charge_e": -1.09, "segregation_energy_eV": -0.15}}], "lowest_form": {"segregation_energy_eV": {"r²SCAN": -0.9, "PBEsol": -0.92, "RPBE": -0.88}, "agreement": "The methods agree on the sign. In r²SCAN, PBEsol and RPBE the boundary binds the guest. They span 0.04 eV, or 4% of the largest."}, "cohesion": {"method": "The cell is parted at the weakest cut that was found for the clean boundary (others may be as weak) by 13 Å of vacuum, with a dipole correction, and relaxed. The change in the work of separation is the guest's energy on the faces less that in its lowest form at the boundary (Rice and Wang's measure), so a positive one strengthens it and a negative one embrittles it. This is ideal brittle parting, with no plasticity, and it matters only as far as the guest gathers there. r²SCAN relaxed 3 of the potential's forms on the faces.", "lab_check": "Too few measurements could be compared to pass or fail our changes to cohesion in conducting compounds. r²SCAN had the right sign for 0 of 2 guests that mechanical tests find to strengthen NiAl's boundaries, or for 2 of 2 with the guest left where the cut finds it. No other compound was checked.", "with_the_guest_in_its_lowest_form_on_or_just_under_either_face": {"form": "1.8 Å beyond the outermost plane of a face that ends in Mo and Si, with one Mo site left empty 2.7 Å away", "r²SCAN": {"site_without_the_guest": {"neighbours": "7 Si at a mean 2.55 Å and 3 Mo at a mean 3.19 Å"}, "guest_off_that_site_A": 2.74, "guest_to_neighbours_A": {"Si": [2.19], "Mo": [2.61]}, "largest_move_of_the_host_A": 0.78, "guest_Bader_charge_e": -0.71, "change_in_work_function_eV": 0.03, "segregation_energy_eV": -7.0}, "change_in_work_of_separation_eV_per_guest": {"r²SCAN": -6.1, "PBEsol": -5.39, "RPBE": -5.7}, "at_this_coverage": {"r²SCAN": {"J_m2": -0.99, "percent_of_the_clean_work": -24.5}}, "agreement": "The methods agree on the sign. In r²SCAN, PBEsol and RPBE it lowers the work of separation of the boundary. They span 0.71 eV, or 12% of the largest."}, "with_the_guest_left_where_that_cut_finds_it": {"form": "2.0 Å beyond the outermost plane of a face that ends in Mo and Si, with one Mo site left empty 3.4 Å away", "r²SCAN": {"site_without_the_guest": {"neighbours": "7 Si at a mean 2.55 Å and 3 Mo at a mean 3.19 Å"}, "guest_off_that_site_A": 3.4, "guest_to_neighbours_A": {"Si": [2.13]}, "largest_move_of_the_host_A": 0.27, "guest_Bader_charge_e": -0.76, "change_in_work_function_eV": 0.18, "segregation_energy_eV": -6.79}, "change_in_work_of_separation_eV_per_guest": {"r²SCAN": -5.89, "PBEsol": -5.22, "RPBE": -5.59}, "at_this_coverage": {"r²SCAN": {"J_m2": -0.95, "percent_of_the_clean_work": -23.6}}, "agreement": "The methods agree on the sign. In r²SCAN, PBEsol and RPBE it lowers the work of this parting, which isn't the easiest. They span 0.67 eV, or 11% of the largest."}}, "structure": {"about": "The lowest form at the boundary, relaxed in r²SCAN, in Å, from the guest outwards. The boundary is normal to z.", "cell": [[8.004, 6.192, 0.0], [-8.004, 6.192, 0.0], [0.0, 0.0, 24.246]], "atoms": "Cl 0.00 0.00 0.00; Si -0.01 1.16 1.82; Si 1.70 1.45 -0.66; Si -1.70 1.45 -0.66; Si 1.67 -1.22 1.54; Si -1.68 -1.22 1.54; Si -1.58 -0.26 -2.54; Si 1.58 -0.27 -2.54; Si -1.57 -2.70 -0.53; Si 1.57 -2.71 -0.53; Mo 0.00 1.83 -2.66; Mo -3.24 -0.70 -0.56; Mo 3.24 -0.70 -0.56; Si 0.00 3.40 -0.57; Si 0.00 -2.33 -2.57; Mo 0.00 -3.22 1.49; Mo -0.01 -0.70 3.50; Si 3.15 0.94 1.46; Si -3.16 0.94 1.46; Mo 1.61 3.01 1.47; Mo -1.61 3.01 1.47; Si 1.68 1.35 3.56; Si -1.69 1.35 3.56; Mo -3.23 1.80 -2.61; Mo 3.23 1.80 -2.60; Si 0.00 0.15 -4.62; Si 3.20 -2.34 -2.59; Si -3.20 -2.34 -2.59; Si 1.60 -2.78 3.51; Si -1.61 -2.78 3.51; Si 3.22 3.46 -0.56; Si -3.23 3.46 -0.56; Mo 3.22 -3.20 1.48; Mo -3.23 -3.20 1.48; Mo 3.20 -0.72 3.55; Mo -3.22 -0.72 3.55; Si 0.00 -4.83 -0.54; Si -1.60 3.85 -2.61; Si 1.61 3.85 -2.61; Si -0.01 3.45 3.52; Si 4.83 1.38 -0.56; Si -4.83 1.38 -0.56; Si 4.79 -1.16 1.48; Si -4.80 -1.16 1.48; Si 0.00 5.01 1.46; Mo -1.60 -1.92 -4.59; Mo 1.60 -1.92 -4.59; Mo 1.59 -4.40 -2.57; Mo -1.59 -4.40 -2.57; Si -1.61 2.22 -4.61; Si 1.62 2.22 -4.61; Si -4.81 -0.26 -2.58; Si 4.81 -0.26 -2.58; Si -3.19 0.13 -4.61; Si 3.19 0.13 -4.61; Si 1.59 -0.30 5.53; Si -1.61 -0.30 5.53; Mo -0.01 1.76 5.53; Si 3.20 3.43 3.50; Si -3.21 3.43 3.50; Si -0.01 -4.85 3.49; Si -0.01 -2.37 5.55; Si 0.00 -3.97 -4.57; Si 4.79 1.34 3.50; Si -4.81 1.34 3.50; Mo 0.00 4.27 -4.61; Si 0.00 5.92 -2.56; Mo -6.40 -0.71 -0.57; Mo 6.40 -0.71 -0.56; Si 6.39 0.97 1.47; Mo 3.20 1.77 5.54; Si -6.40 0.97 1.47; Mo -3.22 1.76 5.54; Si 0.00 -1.49 -6.61; Si 3.20 -2.37 5.55; Si -3.21 -2.37 5.55; Mo -1.60 0.56 -6.63; Mo 1.61 0.56 -6.63; Si 1.59 3.82 5.54; Si -1.61 3.82 5.54; Mo -4.80 -1.92 -4.61; Mo 4.80 -1.92 -4.61; Si -4.81 2.22 -4.59; Si 4.81 2.22 -4.59; Si 0.00 2.61 -6.63; Mo 1.59 -4.43 5.52; Mo -1.61 -4.43 5.52; Mo 6.39 -0.72 3.50; Si 4.80 -0.29 5.52; Mo -6.41 -0.72 3.50; Si -4.82 -0.29 5.52; Si -3.20 -1.50 -6.60; Si 3.20 -1.50 -6.60; Si -0.01 0.11 7.57; Si -1.60 -3.58 -6.63; Si 1.60 -3.58 -6.63; Si -3.21 2.61 -6.63; Si 3.21 2.61 -6.63; Si -6.41 0.13 -4.61; Si 6.41 0.13 -4.61; Mo 1.59 -1.94 7.55; Mo -1.61 -1.94 7.55; Si 1.59 2.19 7.54; Si -1.61 2.19 7.54; Si -0.01 5.91 5.51; Mo -4.80 0.56 -6.62; Mo 4.81 0.56 -6.62; Si 3.19 0.11 7.57; Si -3.21 0.11 7.57; Si -1.60 4.69 -6.61; Si 1.60 4.69 -6.61; Si -0.01 -4.00 7.53; Mo -0.01 4.25 7.54; Mo 0.00 -5.63 -6.62; Si 0.00 0.97 -8.64; Si -1.60 -1.11 -8.64; Si 1.60 -1.11 -8.64; Mo 4.80 -1.94 7.55; Mo -4.81 -1.94 7.55; Mo 0.01 -3.16 -8.63; Si 4.80 2.20 7.54; Si -4.82 2.20 7.54; Si -3.20 0.97 -8.64; Si 3.20 0.97 -8.64; Mo -1.60 3.03 -8.64; Mo 1.61 3.03 -8.64; Si -0.01 -1.51 9.55; Mo 1.59 0.54 9.57; Mo -1.61 0.54 9.57; Mo -3.19 -3.16 -8.64; Mo 3.21 -3.16 -8.64; Si 6.40 0.11 7.56; Si -6.41 0.11 7.56; Si -0.01 2.59 9.58; Si -4.80 -1.11 -8.63; Si 4.80 -1.11 -8.63; Si 0.00 5.09 -8.63; Si 3.19 -1.51 9.55; Si -3.21 -1.51 9.55; Si 1.59 -3.60 9.58; Si -1.61 -3.60 9.58; Si 3.19 2.59 9.58; Si -3.21 2.59 9.58; Mo 0.00 -0.69 -10.65; Mo 4.79 0.54 9.57; Mo -4.81 0.54 9.57; Si 1.59 4.68 9.55; Si -1.61 4.68 9.55; Si -6.40 0.97 -8.64; Si 6.41 0.97 -8.64; Si 1.60 1.33 -10.65; Si -1.61 1.33 -10.65; Si 1.60 -2.70 -10.65; Si -1.60 -2.70 -10.65; Mo -0.01 -5.65 9.56; Mo 3.20 -0.69 -10.65; Mo -3.21 -0.69 -10.65; Si 0.00 3.50 -10.65; Si -0.01 0.96 11.58; Si 3.20 3.50 -10.65; Si -3.21 3.50 -10.65; Si 0.00 -4.86 -10.65; Si 1.59 -1.12 11.58; Si -1.61 -1.12 11.58; Si 4.80 1.33 -10.65; Si -4.81 1.33 -10.65; Mo -0.02 -3.17 11.58; Si 3.19 0.96 11.58; Si -3.21 0.96 11.58; Mo 1.59 3.02 11.58; Mo -1.62 3.02 11.58; Mo 3.19 -3.17 11.58; Mo -3.22 -3.17 11.58; Mo 6.40 -0.69 -10.65; Mo -6.41 -0.69 -10.65; Si 4.79 -1.12 11.58; Si -4.81 -1.12 11.58; Si -0.01 5.08 11.58; Si 6.39 0.96 11.58; Si -6.41 0.96 11.58"}, "run_times": ["relaxations with the learned potential PET-MAD, which propose the guest's sites, 3 runs (81 to 180 atoms): 60 to 290 s each on 16 vCPUs (AMD EPYC).", "r²SCAN relaxation, 17 runs (81 to 180 atoms): 65 to 762 s each on 8 vCPUs (AMD EPYC, Intel Xeon).", "r²SCAN single point, with a search for lower electronic states, in the DFT code, 4 runs (81 atoms): 213 to 345 s each on 8 vCPUs (AMD EPYC).", "PBEsol stresses of the perfect crystal, for its lattice, in the DFT code (3 atoms): 20 s on 16 vCPUs (AMD EPYC).", "PBEsol single point, with a search for lower electronic states, in the DFT code, 4 runs (81 atoms): 126 to 183 s each on 8 vCPUs (AMD EPYC).", "RPBE stresses of the perfect crystal, for its lattice, in the DFT code (3 atoms): 19 s on 16 vCPUs (AMD EPYC).", "RPBE single point, with a search for lower electronic states, in the DFT code, 4 runs (81 atoms): 137 to 194 s each on 8 vCPUs (AMD EPYC).", "r²SCAN single point, with a search for lower electronic states, in the DFT code, 6 runs (180 atoms): 27 to 70 s each on one H200.", "PBEsol single point, with a search for lower electronic states, in the DFT code (180 atoms): 325 s on 16 vCPUs (AMD EPYC).", "PBEsol single point, with a search for lower electronic states, in the DFT code, 4 runs (180 atoms): 24 to 27 s each on one H200.", "RPBE single point, with a search for lower electronic states, in the DFT code (180 atoms): 336 s on 16 vCPUs (AMD EPYC).", "RPBE single point, with a search for lower electronic states, in the DFT code, 4 runs (180 atoms): 17 to 30 s each on one H200.", "rev-vdW-DF2 stresses of the perfect crystal, for its lattice, in the DFT code (3 atoms): 36 s on 16 vCPUs (Intel Xeon).", "rev-vdW-DF2 single point, with a search for lower electronic states, in the DFT code, 2 runs (81 atoms): 119 to 146 s each on 8 vCPUs (AMD EPYC).", "r²SCAN relaxation (432 atoms): 18 s on one H100.", "r²SCAN single point, with a search for lower electronic states, in the DFT code, 2 runs (432 atoms): 69 to 89 s each on one H100.", "PBEsol single point, with a search for lower electronic states, in the DFT code, 2 runs (432 atoms): 23 to 34 s each on one H100.", "RPBE single point, with a search for lower electronic states, in the DFT code, 2 runs (432 atoms): 29 to 35 s each on one H100.", "rev-vdW-DF2 single point, with a search for lower electronic states, in the DFT code, 2 runs (432 atoms): 34 to 37 s each on one H100."]}